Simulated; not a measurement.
{"formula": "BeInAlS4", "space_group": "I-4", "property": "Bader charges", "method": {"name": "r²SCAN, with Bader's analysis of the density", "program": "our DFT code", "known_error": "In our tests on over 100 crystals, our DFT code's and VASP's mean charges of an element differed by 0.01 e in the median, and by about 0.3 e at most, in perchlorates, where our DFT code's match a calculation with all the electrons."}, "notes": ["A Bader charge is not an oxidation state: in a salt it's usually smaller, and in an alloy it also counts how the atoms share the space.", "Our own script averages the atoms' charges, and gives any maximum of the density on a bond between two like atoms of a non-metal or metalloid to those atoms.", "The remaining notes are on the crystal's structure and ground state.", "The gap in r²SCAN is typically 20 to 30% too narrow, by our tests."], "structure": {"cell": {"a": 5.403, "c": 10.062}, "sites": [["Be", "2a", 0, 0, 0], ["In", "2c", 0, 0.5, 0.25], ["Al", "2d", 0, 0.5, 0.75], ["S", "8g", 0.2174, 0.252, 0.8886]], "relaxed_in": "r²SCAN", "starting_structure": "a calculated one from the Alexandria database"}, "values": {"mean_charges_e": {"Be": 1.68, "In": 1.37, "Al": 2.34, "S": -1.35}, "mean_basin_volumes_Å3": {"Be": 2.0, "In": 18.2, "Al": 5.3, "S": 30.3}}, "ground_state": {"method": "r²SCAN", "program": "our DFT code", "energy_above_hull_meV_per_atom": 9, "magnetic_order": "none"}, "run_times": {"this_property": ["Our DFT code, r²SCAN single point with Bader charges (7 atoms, 245 k-points): 13 s on 4 vCPUs (Intel Xeon)."]}}